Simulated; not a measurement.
{"formula": "Y3Mg3Pt2Cu", "space_group": "P-62m", "property": "optical response and colour of a metal", "method": {"name": "r²SCAN", "program": "dft", "known_error": "In our tests on 21 metals, its reflectance near 633 nm missed the measured one by 4 percentage points in the median, but by 19 to 28 in copper, TiN and AuAl₂, and in an earlier test by 38 in VN."}, "notes": ["The spectrum is that of independent particles, without local fields or spin–orbit coupling. The free electrons' damping isn't calculated, but taken as 0.1 eV. The transitions between bands are smeared by 0.1 eV, and their lifetimes, which would smooth peaks and dips, are left out.", "A reflectance is a flat surface's at normal incidence, and the colour is that of its mirror reflection in daylight. They and ε are means over polarisations. The film is free-standing and has that mean ε, and the sunlight is AM1.5G. The sphere is far smaller than the wavelength, and a value for a range is a mean over photon energy. The dip is the lowest clear local minimum from 390 to 750 nm, and its place is only rough.", "The lowest plasmon is taken as the first energy at which ε₁ rises through zero with an ε₂ under 2, or under 5 if that zero is sharp. The strongest peak of energy loss can lie far higher. Over 8 eV ε₁ often grazes zero, so the plasmon can be many eV wide, and another zero could have counted. Its energy hasn't been tested against measurement."], "structure": {"cell": {"a": 7.457, "c": 3.956}, "sites": [["Y", "3f", 0.4161, 0, 0], ["Mg", "3g", 0.7569, 0, 0.5], ["Pt", "2d", "1/3", "2/3", 0.5], ["Cu", "1a", 0, 0, 0]], "relaxed_in": "r²SCAN", "starting_structure": "a calculated one from the Open Quantum Materials Database"}, "values": {"unscreened_plasma_energy_of_free_electrons_eV": 3.79, "least_unscreened_plasma_energy_over_polarisations_eV": 2.99, "polarisation_of_plasmon_and_onset": "along c", "lowest_plasmon_eV": 12.18, "interband_onset_eV": null, "reflectance_percent": {"450 nm": 53, "550 nm": 62, "633 nm": 61, "650 nm": 60}, "permittivity_at_633_nm": {"ε1": -7.1, "ε2": 20}, "dip_in_reflectance": {"wavelength_nm": 420, "reflectance_percent": 44}, "interband_ε2": {"0.5 eV": 78, "0.75 eV": 63, "1 eV": 37, "1.25 eV": 27, "1.5 eV": 14, "2 eV": 19, "3 eV": 8.7, "5 eV": 5.4}, "plasmonic_quality_−ε1/ε2_at_633_nm": 0.35, "colour_CIELAB": {"L*": 83, "a*": -3, "b*": 7, "C*": 8}, "sunlight_absorbed_by_an_opaque_piece_percent": 35, "daylight_through_a_10_nm_film_percent": 27, "width_of_hyperbolic_range_eV": 0.0, "absorption_of_a_small_sphere_in_water_um2_per_um3": {"400 to 700 nm": 23, "700 to 1350 nm": 6.1}, "mean_interband_ε2_from_800_to_2500_nm": 41}, "ground_state": {"method": "r²SCAN", "program": "dft", "energy_above_hull_meV_per_atom": 0, "magnetic_order": "none"}, "notes_on_the_results": {"notes": ["The DFT code found the electrons' ground state again for the spectrum, with its own PAW datasets, at the structure that an earlier build had relaxed. The spectrum's ε₁ includes, at each photon energy, the part from the empty bands above those that are summed, and from the atoms' cores where their datasets allow that.", "The free electrons' plasma energy is 3.79 eV (3.0 across c and 5.0 along c). The plasmon is given for light polarised along c, where the crystal conducts best. That polarisation's ε₁ first rises through zero at 1.71 eV, but with an ε₂ of 14 that is too damped to count as a plasmon. The lowest zero that is sharp, or has little loss, is the plasmon at 12.18 eV.", "Up to 8 eV, the mean ε₂ of the transitions between bands has local peaks of 21 at 1.9 eV and 9.6 at 3.4 eV. For light polarised along c, the ε₂ of the transitions between bands is already over 1 at 0.3 eV, the lowest energy that is looked at, so no onset is given. A clear window, in which it stays under 1 just above the plasmon, is looked for only where the plasmon lies under 5 eV.", "At 633 nm, depending on the polarisation, it reflects 62% across c and 60% along c, a contrast of 3 points by the unrounded values.", "Between 0.5 and 5 eV, a small sphere of it in water absorbs with its most prominent peak at 1.60 eV, where its cross-section for each volume is 13 μm² per μm³ and ε is −4.9 + 9.5i for the polarisation that absorbs most. By 5 eV that cross-section has risen further, to 85. The sphere's plasmon needs ε₁ near −3.5 and a small ε₂."]}, "run_times": {"this_property": ["r²SCAN single point with independent-particle optics (9 atoms, 396 k-points, 83 empty bands, k·p interpolation between the k-points): 19 s on 16 vCPUs (Intel Xeon)."]}}